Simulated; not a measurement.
{"formula": "MoFeIr6", "space_group": "P4/mmm", "property": "Bader charges", "method": {"name": "r²SCAN, with Bader's analysis of the density", "program": "our DFT code", "known_error": "In our tests on over 100 crystals, our DFT code's and VASP's mean charges of an element differed by 0.01 e in the median, and by about 0.3 e at most, in perchlorates, where our DFT code's match a calculation with all the electrons."}, "notes": ["A Bader charge is not an oxidation state: in a salt it's usually smaller, and in an alloy it also counts how the atoms share the space.", "Our own script averages the atoms' charges, and gives any maximum of the density on a bond between two like atoms of a non-metal or metalloid to those atoms.", "Electrons between the atoms, as in an electride, count as an atom's unless the density has a maximum there.", "The values leave out spin–orbit coupling.", "The remaining notes are on the crystal's structure and ground state.", "r²SCAN can give a metal moments that are too large, or that the real one lacks, and can choose the wrong order."], "structure": {"cell": {"a": 3.838, "c": 7.681}, "sites": [["Mo", "1a", 0, 0, 0], ["Fe", "1b", 0, 0, 0.5], ["Ir", "1c", 0.5, 0.5, 0], ["Ir", "1d", 0.5, 0.5, 0.5], ["Ir", "4i", 0, 0.5, 0.2479]], "relaxed_in": "r²SCAN", "starting_structure": "a calculated one from the Alexandria database"}, "values": {"mean_charges_e": {"Mo": 1.26, "Fe": 0.93, "Ir": -0.36}, "mean_basin_volumes_Å3": {"Mo": 11.2, "Fe": 9.3, "Ir": 15.4}}, "ground_state": {"method": "r²SCAN", "program": "our DFT code", "energy_above_hull_meV_per_atom": 0, "magnetic_order": "antiferromagnetic"}, "run_times": {"this_property": ["Our DFT code, r²SCAN single point with Bader charges (16 atoms, 400 k-points, spin-polarised): 57 s on 16 vCPUs (AMD EPYC)."]}}